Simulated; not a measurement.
{"material": "I4/mcm Ni₂B(110) on Cmcm Fe₃Al₂Si₄(010)", "family": "joints between two conductors", "design": {"substrate": "Fe3Al2Si4", "film": "Ni2B", "fit": 1}, "method": "One abrupt interface between two stoichiometric slabs in vacuum, at 0 K, with the film strained to the substrate. Indices are on the axes of each space group's standard setting. Each crystal was relaxed beforehand in r²SCAN+rVV10 in VASP. The learned potential PET-MAD ranked its faces and endings, and with D3 chose the arrangement, and but for magnetic metals and some other magnets set the film's thinning and inner displacements and each slab's far face, which DFT holds as they are. r²SCAN+rVV10 in our DFT code (PAW, 480 eV, dipole correction) relaxed up to 6 Å on each side of the interface, and the same atoms of each slab alone, for up to three pairs of endings. The values are those of the pair with the highest work of separation less the cost of its two cuts, which is the potential's less what the bare slabs gain in DFT.", "check_against_measurements": {"summary": "The works were compared with published values for 30 pairs. The 6 pairs of solid elements, whose values rest on estimated surface energies, were 0.27 J/m² off (root mean square), but the 24 of a metal on a carbide, nitride or boride, mostly measured as liquid drops and then raised by 28% (the median by which the solid metals' calculated surface energies exceed their liquids' measured surface tensions), were 1.3 J/m² too high on average, and their differences hardly beat predicting none (1.15 against 1.26 J/m²). The work functions of 41 faces, nearly all of elements, were 0.31 eV off, and 0.11 eV too low on average. Works between other compounds, and the distance, are unchecked. About a fifth of the library was added after this comparison: most of its magnets, ordered alloys and semimetals, every crystal of over 24 atoms, and those with Pr, Nd or a noble gas.", "properties": {"work of separation": {"bar": "missed, with an error in a change of 1.18 J/m², against a bar of 0.45 and 1.44 for predicting no change", "least_change_taken_as_resolved": "1.45 J/m²"}, "contact potential": {"bar": "missed, with an error in a change of 0.41 eV, against a bar of 0.30 and 0.82 for predicting no change", "least_change_taken_as_resolved": "0.45 eV"}}}, "warnings": ["Nothing tests how far the two crystals would react in time, or whether this interface could be grown. Other faces, endings or oxygen contents can give very different values."], "caution": "Some of these results are doubtful; see the notes after them.", "substrate": {"formula": "Fe3Al2Si4", "space_group": "Cmcm", "lattice_lengths_A": [3.621, 12.104, 9.961], "face": "(010)", "cells_in_the_ending": 1, "outer_planes_before_relaxing": "Al₂Si, Fe₃ at 1.2 Å, Si₂ at 1.6 Å, Si₂ at 2.5 Å", "on_the_relaxed_bare_face": "each element's outermost atom lies at a depth of 0.0 Å for Si, 0.2 Å for Al and 1.2 Å for Fe", "bare_work_function_eV": 3.9}, "film": {"formula": "Ni2B", "space_group": "I4/mcm", "lattice_lengths_A": [4.922, 4.922, 4.195], "face": "(110)", "cells_in_the_ending": 1, "outer_planes_before_relaxing": "Ni₂, Ni at 1.2 Å, B₂ at 1.7 Å, Ni at 2.3 Å", "on_the_relaxed_bare_face": "each element's outermost atom lies at a depth of 0.0 Å for Ni and 1.6 Å for B", "note": "The lattice lengths are the unstrained crystal's, and the bare levels the strained film's.", "bare_work_function_eV": 4.78}, "fit": "5 cells of Ni₂B(110) on 2 of Fe₃Al₂Si₄(010), with [1-1-3] along [100], in 72.1 Å² and 192 atoms; the film is strained by +1.7% and −2.8% in the plane and +0.7% along its normal", "values": {"work_of_separation_J_per_m2": 4.3, "shortest_distance_across_A": 2.18, "contact_potential_eV": 0.88}, "standard_errors": {"work_of_separation_J_per_m2": 0.03, "contact_potential_eV": 0.19}, "definitions": {"work_of_separation_J_per_m2": "The energy to part the interface into two relaxed slabs, with the film still strained.", "shortest_distance_across_A": "The shortest distance between an atom of the substrate and one of the film.", "contact_potential_eV": "The film's work function less the substrate's, on the bare faces that join.", "standard_errors": "Rough allowances for tied endings, a field in a slab, charge in r²SCAN's bands or a semimetal's gap on the k-mesh. They aren't statistical, and leave out the method's own error."}, "search": ["the learned potential PET-MAD, with D3's dispersion, relaxed 48 placings of 6 pairs of endings, and has a work of separation of 4.62 J/m² for this one", "Fe₃Al₂Si₄ ends, before relaxing and in one cell of its face, in Al₂Si, Fe₃ at 1.2 Å, Si₂ at 1.6 Å, Si₂ at 2.5 Å", "Ni₂B ends, before relaxing and in one cell of its face, in Ni₂, Ni at 1.2 Å, B₂ at 1.7 Å, Ni at 2.3 Å"], "other_endings": ["in the same DFT with Fe₃Al₂Si₄ ending in Si, Al₂Si at 1.2 Å, Fe₃ at 2.4 Å, Si₂ at 2.7 Å, which ranks 0.01 J/m² behind: contact potential +0.50 eV and work of separation 4.36 J/m², with a bare work function of 4.28 eV for Fe₃Al₂Si₄ and Ni–Si nearest across (its joined cell's furthest atom, of Al, moved 2.91 Å; less sure, for a rearranged joined cell and a rearranged bare slab)", "in the same DFT with Fe₃Al₂Si₄ ending in Al₂, Fe₃ at 1.1 Å, Si₂ at 1.5 Å, Si₂ at 2.3 Å, which ranks 0.40 J/m² behind: contact potential +0.69 eV and work of separation 4.03 J/m², with a bare work function of 4.09 eV for Fe₃Al₂Si₄ and Ni–Al nearest across (its joined cell's furthest atom, of Al, moved 0.58 Å)", "another pair of endings ties with the first, in this ranking or in the potential's alone, so its values could have come first"], "bonding": "shortest distance across 2.18 Å (Ni–Si, the film's atom first); contacts within 1.17 times their covalent radii and 0.7 Å of both atoms' shortest: Ni–Si 16.6 per nm² at 2.18–2.63 Å, Ni–Al 23.6 per nm² at 2.28–2.69 Å, Ni–Fe 8.3 per nm² at 2.58–2.93 Å", "structure": {"cell_A": [[-7.241, 0.0, 0.0], [-3.621, -9.961, 0.0], [0.0, 0.0, 38.4]], "symbols": "Si Al Al Fe Fe Fe Si Si Si Si Si Si Fe Fe Fe Al Al Si Si Al Al Fe Fe Fe Si Si Si Si Si Si Fe Fe Fe Al Al Si Si Al Al Fe Fe Fe Si Si Si Si Si Si Fe Fe Fe Al Al Si Si Al Al Fe Fe Fe Si Si Si Si Si Si Fe Fe Fe Al Al Si Ni B B Ni Ni Ni Ni B B Ni Ni Ni Ni B B Ni Ni Ni Ni B B Ni Ni Ni Ni B B Ni Ni Ni Ni B B Ni Ni Ni Ni B B Ni Ni Ni Ni B B Ni Ni Ni Ni B B Ni Ni Ni Ni B B Ni Ni Ni Ni B B Ni Ni Ni Ni B B Ni Ni Ni Ni B B Ni Ni Ni Ni B B Ni Ni Ni Ni B B Ni Ni Ni Ni B B Ni Ni Ni Ni B B Ni Ni Ni Ni B B Ni Ni Ni Ni B B Ni Ni Ni Ni B B Ni Ni Ni", "substrate_atoms": 72, "positions_from_the_learned_potential_A": [[-7.24, -2.5, 6.68], [-5.43, -8.83, 6.83], [-5.44, -6.11, 6.83], [-7.24, -7.47, 7.87], [-5.44, -3.72, 7.91], [-5.43, -1.26, 7.9], [-7.24, -5.11, 8.2], [-7.24, -9.83, 8.2], [-3.62, -2.49, 9.0], [-5.43, -7.47, 9.23], [-5.43, -4.84, 9.92], [-5.43, -0.14, 9.92], [-7.24, -6.22, 10.29], [-7.24, -8.72, 10.29], [-5.43, -2.49, 10.33], [-7.24, -1.08, 11.41], [-7.24, -3.9, 11.41], [-5.43, -7.47, 11.56], [-5.43, -2.5, 12.63], [-3.64, -8.85, 12.79], [-3.62, -6.07, 12.81], [-5.43, -7.49, 13.83], [-3.63, -3.74, 13.88], [-3.65, -1.3, 13.84], [-5.43, -5.16, 14.31], [-5.43, -9.93, 14.19], [-5.43, -2.52, 14.97], [-7.26, -7.41, 15.39], [-7.21, -4.84, 16.07], [-7.15, -0.15, 15.93], [-5.38, -6.35, 16.29], [-5.51, -8.78, 16.08], [-3.68, -2.52, 16.33], [-5.33, -1.14, 17.68], [-5.24, -4.49, 17.73], [-4.64, -8.77, 18.04], [-3.62, -2.5, 6.68], [-9.05, -8.83, 6.83], [-9.06, -6.11, 6.83], [-3.62, -7.47, 7.87], [-1.82, -3.72, 7.91], [-1.81, -1.26, 7.9], [-3.62, -5.11, 8.2], [-3.62, -9.83, 8.2], [-7.24, -2.49, 9.0], [-9.05, -7.47, 9.23], [-1.81, -4.84, 9.92], [-1.81, -0.14, 9.92], [-3.62, -6.22, 10.29], [-3.62, -8.72, 10.29], [-1.81, -2.49, 10.33], [-3.62, -1.08, 11.41], [-3.62, -3.9, 11.41], [-9.05, -7.47, 11.56], [-1.81, -2.48, 12.66], [-7.23, -8.85, 12.79], [-7.24, -6.08, 12.81], [-9.06, -7.47, 13.88], [-7.22, -3.74, 13.93], [-7.22, -1.29, 13.87], [-9.03, -5.09, 14.27], [-9.06, -9.83, 14.2], [-1.79, -2.57, 15.04], [-3.6, -7.53, 15.41], [-3.6, -4.82, 15.94], [-3.72, -0.2, 15.85], [-9.09, -6.16, 16.28], [-9.02, -8.7, 16.27], [-7.14, -2.46, 16.4], [-1.85, -1.08, 17.15], [-1.78, -3.66, 17.53], [-8.44, -7.29, 18.05], [-5.09, -1.06, 31.72], [-3.29, -0.07, 31.21], [-8.71, -9.03, 31.18], [-6.91, -8.04, 30.69], [-5.72, -2.05, 29.45], [-4.48, -0.07, 29.45], [-6.9, -8.03, 28.31], [-8.71, -9.03, 27.73], [-3.28, -0.07, 27.71], [-5.09, -1.07, 27.15], [-7.52, -9.03, 25.97], [-6.28, -7.05, 25.97], [-5.09, -1.07, 24.8], [-3.28, -0.07, 24.23], [-8.71, -9.04, 24.21], [-6.9, -8.03, 23.66], [-5.72, -2.06, 22.46], [-4.48, -0.09, 22.51], [-6.9, -8.03, 21.32], [-8.7, -9.04, 20.8], [-3.36, -0.01, 20.79], [-5.06, -1.02, 20.09], [-7.19, -9.2, 17.99], [-6.23, -7.14, 18.95], [-5.09, -5.05, 31.72], [-3.29, -4.05, 31.21], [-5.09, -3.06, 31.18], [-3.29, -2.06, 30.69], [-5.72, -6.04, 29.45], [-4.48, -4.06, 29.45], [-3.28, -2.06, 28.31], [-5.09, -3.06, 27.73], [-3.28, -4.05, 27.71], [-5.09, -5.05, 27.15], [-3.9, -3.06, 25.97], [-2.66, -1.07, 25.97], [-5.09, -5.05, 24.8], [-3.28, -4.06, 24.23], [-5.09, -3.06, 24.21], [-3.28, -2.07, 23.66], [-5.71, -6.04, 22.47], [-4.48, -4.05, 22.47], [-3.31, -2.1, 21.34], [-5.11, -3.05, 20.7], [-3.29, -4.06, 20.69], [-5.12, -5.04, 20.04], [-3.9, -3.02, 18.99], [-2.74, -1.06, 19.26], [-5.09, -9.03, 31.72], [-3.29, -8.04, 31.21], [-5.09, -7.04, 31.18], [-3.29, -6.04, 30.69], [-2.1, -0.06, 29.45], [-4.48, -8.04, 29.45], [-3.28, -6.04, 28.31], [-5.09, -7.04, 27.73], [-3.28, -8.04, 27.71], [-5.09, -9.03, 27.15], [-3.9, -7.04, 25.97], [-2.66, -5.05, 25.97], [-5.09, -9.04, 24.8], [-3.28, -8.04, 24.23], [-5.09, -7.04, 24.21], [-3.28, -6.04, 23.66], [-2.1, -0.07, 22.48], [-4.46, -8.04, 22.46], [-3.32, -6.03, 21.34], [-5.12, -7.02, 20.74], [-3.2, -8.06, 20.76], [-5.12, -9.06, 20.17], [-3.83, -7.06, 19.14], [-2.67, -5.12, 19.07], [-1.47, -3.06, 31.72], [-6.91, -2.06, 31.21], [-1.47, -1.06, 31.18], [-6.91, -0.07, 30.69], [-2.1, -4.05, 29.45], [-0.85, -2.06, 29.45], [-6.9, -0.07, 28.31], [-1.47, -1.07, 27.73], [-6.9, -2.06, 27.71], [-1.47, -3.06, 27.15], [-7.52, -1.06, 25.97], [-9.9, -9.04, 25.97], [-1.47, -3.06, 24.8], [-6.9, -2.06, 24.23], [-1.47, -1.07, 24.21], [-6.91, -0.07, 23.65], [-2.1, -4.05, 22.46], [-0.86, -2.08, 22.48], [-6.88, -0.07, 21.31], [-1.43, -1.1, 20.76], [-6.95, -2.04, 20.73], [-1.48, -3.08, 20.01], [-7.56, -0.96, 18.96], [-9.64, -9.01, 18.95], [-8.72, -7.04, 31.72], [-6.91, -6.04, 31.21], [-8.71, -5.05, 31.18], [-6.91, -4.05, 30.69], [-9.34, -8.03, 29.45], [-8.1, -6.05, 29.45], [-6.9, -4.05, 28.31], [-8.71, -5.05, 27.73], [-6.9, -6.05, 27.71], [-8.71, -7.04, 27.15], [-7.52, -5.05, 25.97], [-6.28, -3.06, 25.97], [-8.72, -7.04, 24.8], [-6.9, -6.05, 24.23], [-8.71, -5.05, 24.21], [-6.9, -4.06, 23.64], [-9.32, -8.02, 22.51], [-8.08, -6.03, 22.46], [-6.92, -4.06, 21.28], [-8.68, -5.02, 20.7], [-6.87, -6.04, 20.66], [-8.69, -7.03, 20.19], [-7.53, -5.17, 18.81], [-6.39, -2.98, 19.05]], "relaxed_positions_A": [[-7.24, -2.5, 6.68], [-5.43, -8.83, 6.83], [-5.44, -6.11, 6.83], [-7.24, -7.47, 7.87], [-5.44, -3.72, 7.91], [-5.43, -1.26, 7.9], [-7.24, -5.11, 8.2], [-7.24, -9.83, 8.2], [-3.62, -2.49, 9.0], [-5.43, -7.47, 9.23], [-5.43, -4.84, 9.92], [-5.43, -0.14, 9.92], [-7.24, -6.22, 10.29], [-7.24, -8.72, 10.29], [-5.43, -2.49, 10.33], [-7.24, -1.08, 11.41], [-7.24, -3.9, 11.41], [-5.43, -7.47, 11.56], [-5.43, -2.5, 12.64], [-3.63, -8.85, 12.81], [-3.62, -6.07, 12.83], [-5.42, -7.48, 13.88], [-3.62, -3.74, 13.9], [-3.64, -1.28, 13.86], [-5.43, -5.14, 14.34], [-5.43, -9.9, 14.23], [-5.42, -2.5, 14.99], [-7.26, -7.42, 15.41], [-7.22, -4.8, 16.07], [-7.15, -0.15, 15.97], [-5.4, -6.29, 16.3], [-5.5, -8.75, 16.13], [-3.66, -2.5, 16.33], [-5.34, -1.17, 17.71], [-5.27, -4.4, 17.7], [-4.62, -8.8, 18.08], [-3.62, -2.5, 6.68], [-9.05, -8.83, 6.83], [-9.06, -6.11, 6.83], [-3.62, -7.47, 7.87], [-1.82, -3.72, 7.91], [-1.81, -1.26, 7.9], [-3.62, -5.11, 8.2], [-3.62, -9.83, 8.2], [-7.24, -2.49, 9.0], [-9.05, -7.47, 9.23], [-1.81, -4.84, 9.92], [-1.81, -0.14, 9.92], [-3.62, -6.22, 10.29], [-3.62, -8.72, 10.29], [-1.81, -2.49, 10.33], [-3.62, -1.08, 11.41], [-3.62, -3.9, 11.41], [-9.05, -7.47, 11.56], [-1.81, -2.48, 12.67], [-7.24, -8.85, 12.82], [-7.23, -6.08, 12.83], [-9.07, -7.46, 13.91], [-7.23, -3.73, 13.93], [-7.22, -1.27, 13.89], [-9.03, -5.1, 14.3], [-9.06, -9.81, 14.25], [-1.78, -2.56, 15.06], [-3.6, -7.49, 15.48], [-3.57, -4.81, 15.99], [-3.72, -0.18, 15.89], [-9.05, -6.17, 16.3], [-9.03, -8.69, 16.3], [-7.15, -2.45, 16.4], [-1.85, -1.07, 17.18], [-1.76, -3.62, 17.61], [-8.45, -7.3, 18.08], [-5.1, -1.08, 31.76], [-3.29, -0.08, 31.26], [-8.72, -9.05, 31.22], [-6.91, -8.05, 30.73], [-5.73, -2.07, 29.49], [-4.48, -0.09, 29.49], [-6.91, -8.05, 28.35], [-8.72, -9.05, 27.77], [-3.29, -0.08, 27.75], [-5.1, -1.08, 27.19], [-7.53, -9.05, 26.02], [-6.29, -7.06, 26.02], [-5.1, -1.08, 24.84], [-3.29, -0.08, 24.28], [-8.72, -9.05, 24.25], [-6.91, -8.05, 23.7], [-5.72, -2.07, 22.5], [-4.48, -0.09, 22.55], [-6.91, -8.05, 21.36], [-8.71, -9.06, 20.84], [-3.37, -0.04, 20.82], [-5.08, -1.04, 20.11], [-7.21, -9.25, 18.04], [-6.24, -7.16, 18.97], [-5.1, -5.06, 31.76], [-3.29, -4.07, 31.26], [-5.1, -3.07, 31.22], [-3.29, -2.07, 30.73], [-5.73, -6.05, 29.49], [-4.48, -4.07, 29.49], [-3.29, -2.07, 28.35], [-5.1, -3.07, 27.77], [-3.29, -4.07, 27.75], [-5.1, -5.06, 27.19], [-3.91, -3.07, 26.02], [-2.67, -1.08, 26.02], [-5.1, -5.06, 24.84], [-3.29, -4.07, 24.28], [-5.1, -3.07, 24.25], [-3.29, -2.08, 23.7], [-5.72, -6.05, 22.5], [-4.5, -4.07, 22.51], [-3.31, -2.11, 21.38], [-5.11, -3.07, 20.74], [-3.31, -4.07, 20.72], [-5.13, -5.07, 20.03], [-3.91, -3.04, 19.02], [-2.74, -1.09, 19.28], [-5.1, -9.05, 31.76], [-3.29, -8.05, 31.26], [-5.1, -7.05, 31.22], [-3.29, -6.06, 30.73], [-2.11, -0.07, 29.49], [-4.48, -8.05, 29.49], [-3.29, -6.06, 28.35], [-5.1, -7.06, 27.77], [-3.29, -8.05, 27.75], [-5.1, -9.05, 27.19], [-3.91, -7.05, 26.02], [-2.67, -5.07, 26.02], [-5.1, -9.05, 24.84], [-3.29, -8.05, 24.28], [-5.1, -7.06, 24.25], [-3.29, -6.06, 23.7], [-2.1, -0.09, 22.52], [-4.48, -8.06, 22.5], [-3.33, -6.04, 21.37], [-5.13, -7.03, 20.78], [-3.21, -8.08, 20.8], [-5.13, -9.07, 20.2], [-3.86, -7.07, 19.18], [-2.67, -5.14, 19.09], [-1.48, -3.07, 31.76], [-6.91, -2.07, 31.26], [-1.48, -1.08, 31.22], [-6.91, -0.08, 30.73], [-2.11, -4.06, 29.49], [-0.86, -2.08, 29.49], [-6.91, -0.08, 28.35], [-1.48, -1.08, 27.77], [-6.91, -2.07, 27.75], [-1.48, -3.07, 27.19], [-7.53, -1.08, 26.02], [-9.91, -9.05, 26.02], [-1.48, -3.07, 24.84], [-6.91, -2.08, 24.28], [-1.48, -1.08, 24.25], [-6.92, -0.09, 23.69], [-2.11, -4.06, 22.5], [-0.86, -2.1, 22.52], [-6.89, -0.09, 21.36], [-1.44, -1.12, 20.81], [-6.94, -2.06, 20.8], [-1.49, -3.1, 20.06], [-7.57, -0.98, 19.01], [-9.64, -9.01, 18.98], [-8.72, -7.05, 31.76], [-6.91, -6.06, 31.26], [-8.72, -5.06, 31.22], [-6.91, -4.07, 30.73], [-9.35, -8.04, 29.49], [-8.1, -6.06, 29.49], [-6.91, -4.06, 28.35], [-8.72, -5.06, 27.77], [-6.91, -6.06, 27.75], [-8.72, -7.06, 27.19], [-7.53, -5.06, 26.02], [-6.29, -3.07, 26.02], [-8.72, -7.06, 24.84], [-6.91, -6.06, 24.28], [-8.72, -5.06, 24.25], [-6.91, -4.07, 23.68], [-9.33, -8.03, 22.55], [-8.09, -6.04, 22.5], [-6.91, -4.08, 21.32], [-8.7, -5.04, 20.75], [-6.88, -6.05, 20.71], [-8.7, -7.05, 20.23], [-7.53, -5.19, 18.86], [-6.4, -2.99, 19.09]], "largest_force_eV_per_A": 0.019}, "notes_on_the_results": {"warnings": ["The joined cell has rearranged, moving an atom of Si in Fe₃Al₂Si₄ by 1.7 Å, and another search could end elsewhere.", "The crystals have begun to react or mix, and the values include that. These atoms have lost at least half of their shortest bonds to their own crystal, and are bonded to the other: 1 Si of Fe₃Al₂Si₄ (from Fe to Ni)."]}, "run_times": ["structure search with the learned potential PET-MAD and D3 (192 atoms): 393 s on 16 vCPUs (Intel Xeon).", "r²SCAN+rVV10 relaxation of a slab in our DFT code, 7 runs (72 to 192 atoms): 70 to 634 s each on 16 vCPUs (AMD EPYC, Intel Xeon).", "r²SCAN+rVV10 single point of a slab in our DFT code, 6 runs (72 to 192 atoms): 51 to 775 s each on 16 vCPUs (AMD EPYC).", "r²SCAN+rVV10 single point of a slab in our DFT code (192 atoms): 429 s on 60 vCPUs (AMD EPYC)."]}